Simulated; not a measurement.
{"step": "H2* → 2 H*", "covered_by": "H*, 9 in the cell, or 8.0 a nm²", "face": "Mo(110)", "about": "Part of a network of reactions for the thermal atomic layer deposition of Mo on itself. The slab was cut from the crystal at rev-vdW-DF2's lattice (a = 3.149 Å), and is 6.7 Å thick, with its lowest 50% of atoms held. In rev-vdW-DF2's tests of this slab with Cl, CO and an adatom, a finer k-mesh than the energies' moved an energy of adsorption by up to 0.03 eV (1.5%), a wider cell (where the site was the same) by 0.02 eV (0.8%), and more held layers by 0.02 eV (0.9%), where the percentages are of those energies' mean size. ", "method": "Plane-wave PAW DFT in our DFT code. rev-vdW-DF2 made the structures and vibrations, from starts that learned potentials proposed, and r²SCAN+rVV10, optB88-vdW and RPBE are single points on those structures. optB88-vdW is close kin to rev-vdW-DF2, so their agreement shows little. RPBE has no dispersion, so it binds large fragments too weakly, to the slab and to each other. A star marks what is adsorbed. Energies are electronic, with no zero-point energy unless they say so. PET-MAD ran with D3 dispersion. The slab is Mo64, with its lowest 32 atoms held, in a cell of 1.12 nm² by 22.5 Å, with a dipole correction. Its k-mesh is 2×2 shifted for structures and 3×3 for energies, which are extrapolated from a Gaussian smearing of 0.2 eV. Each energy had a search for lower electronic states. rev-vdW-DF2's also tested for a magnet, and the other methods have spin only where it found one. In a bond or a structure the slab's atoms are marked (s) and the layer's (l), and z is from the slab's highest atom under the layer alone. Atoms count as bonded within 1.22 times the sum of their covalent radii plus 0.1 Å, and hollows of different stacking aren't told apart. Wavenumbers are with the slab held still, so by the reduced mass the stretch of a bond to one of its atoms is too low, by up to about half where that atom is much the lighter. The layer is held still too, so the stretch of a heavy atom's bond to one of its light atoms can be several times too low. The layer's copies are spectators, and whatever the equation names is added to them. Every structure has that same count, which stay whole on the slab but are arranged anew, and its energy is taken against the layer alone, as its own search arranged it, which needn't be the lowest way. What is added can squeeze the spectators into the rest of a small cell, which can cost more than on a wide face at this coverage. Only a metal atom that is added, bare or in a complex, may bond to spectators, and not if one of its ligands is their like. Any other bond to one counts as another species, and so as another step. Whether such a layer would form, or last at a process's temperature, isn't tested here. Each reactant and product is at its lowest found, in a cell of its own with the whole layer. But H2* was sought by landing the free molecule, so a lower form may lie behind a barrier. A path may pass through such a form, and the values still count from the given one.", "the_layer_alone_in_rev-vdW-DF2": {"copies_by_their_bonds": {"H to 3 Mo": 9}}, "search": "The learned potential PET-MAD began 18 scans and 40 guesses with the bonds half made, tried tops in 112 further arrangements of the spectators, and refined the lowest. DFT tried 3 of its lowest paths, and a lower one may exist. Moves between sites, of the spectators too, are taken to be faster than the step.", "known_errors": ["Against 15 barriers of small molecules on Ru, Rh, Ir and NiAl, derived from measurements (three are those of functionals that match molecular beams, one of them RPBE), the mean absolute error was 0.41 eV (46% of the mean size) in rev-vdW-DF2, 0.50 (55%) in r²SCAN+rVV10, 0.35 (39%) in optB88-vdW and 0.16 (18%) in RPBE. On average rev-vdW-DF2 put the 7 from the gas 0.56 eV (77%) too low, the 5 splittings on the surface 0.29 eV (31%) too low and the 3 recombinations 0.28 eV (22%) too high. In rev-vdW-DF2, 29 differences between them of over 0.2 eV (0.87 on average) were 58% off, and 86% had the right sign. So rev-vdW-DF2 missed our pass mark (0.2 eV and 25%, with differences under 50% off and 85% right in sign). RPBE met it. Trends between faces are barely tested. No measured case had a halogen, a precursor or a large ligand, or was on Mo or a silicide.", "That check is of clean faces. Among spectators only two values were checked, water's binding among O on Ru and CO's barrier to burning among O on Rh (with 0.44 of a layer, against the measured 0.5), and the mean absolute error was 0.18 eV (20% of the mean size) in rev-vdW-DF2, 0.33 (37%) in r²SCAN+rVV10, 0.18 (21%) in optB88-vdW and 0.27 (30%) in RPBE. These are too few for a pass.", "A lower arrangement may exist. A fragment that is no step's reactant has seldom had such a start.", "Of 161 random states and tops on covered faces, a search twice as long from another seed found one lower by over 0.1 eV for 29 (18%), by 1.12 eV at most, and only a higher one for 25. It found one for 1 of the 2 that had none.", "In 14 random cases with no spin in the narrower cells, VASP's r²SCAN+rVV10 gave the saddles' heights over their two ends within 0.008 eV of this program's on average (1.0% of their mean size), and 0.04 eV at worst."], "outcome": "The top is a saddle that was converged on DFT's forces, with a negative curvature along its mode. DFT relaxations from its two sides gave the structures before and after it. Those could stop at 0.05 eV/Å, so either may be a shelf and no true minimum.", "top_above_the_reactants_eV": {"covered": {"rev-vdW-DF2": 0.06, "r²SCAN+rVV10": 0.04, "optB88-vdW": 0.08, "RPBE": 0.07, "range": "0.04 eV, of values near zero (0.04 eV without RPBE)"}, "clean": {"rev-vdW-DF2": 0.07, "r²SCAN+rVV10": 0.05, "optB88-vdW": 0.09, "RPBE": 0.07}}, "top_above_the_free_molecule_eV": {"covered": {"rev-vdW-DF2": -0.24, "r²SCAN+rVV10": -0.37, "optB88-vdW": -0.16, "RPBE": -0.02, "range": "0.35 eV, 177% of their mean size (0.21 eV without RPBE)", "signs": "too near zero to tell"}, "clean": {"rev-vdW-DF2": -0.33, "r²SCAN+rVV10": -0.45, "optB88-vdW": -0.27, "RPBE": -0.14}}, "top_above_the_products_eV": {"covered": {"rev-vdW-DF2": 1.05, "r²SCAN+rVV10": 1.13, "optB88-vdW": 1.04, "RPBE": 0.99, "range": "0.14 eV, 13% of their mean size (0.09 eV without RPBE)"}, "clean": {"rev-vdW-DF2": 1.08, "r²SCAN+rVV10": 1.18, "optB88-vdW": 1.08, "RPBE": 1.02}}, "reaction_energy_eV": {"covered": {"rev-vdW-DF2": -0.99, "r²SCAN+rVV10": -1.09, "optB88-vdW": -0.96, "RPBE": -0.92, "range": "0.17 eV, 17% of their mean size (0.13 eV without RPBE)", "signs": "agree"}, "clean": {"rev-vdW-DF2": -1.01, "r²SCAN+rVV10": -1.13, "optB88-vdW": -0.99, "RPBE": -0.95}}, "rise_of_the_top_from_the_clean_face_eV": {"rev-vdW-DF2": 0.09, "r²SCAN+rVV10": 0.07, "optB88-vdW": 0.11, "RPBE": 0.12, "range": "0.05 eV, of values near zero (0.04 eV without RPBE)", "signs": "agree"}, "entrance": "PET-MAD pressed the molecule through the layer onto the slab and lifted it off in several ways, and DFT relaxed only the highest point of the lowest one or two, with the height of its centre held and springs that keep its bonds from stretching far, which can raise it. A point whose layer then moved by over 0.8 Å is passed over, so the easiest way in may be lower. It lay 2.7 Å from the slab, and at -0.01 eV against the free molecule in rev-vdW-DF2. So no clear barrier over the gas was seen, but the potential may hide one further in.", "rates": {"about": "By transition-state theory, at kT/h over the highest in free energy of the top and the two sides, with no tunnelling, diffusion or count of equivalent paths. Where two fragments meet, a constant is per site, and is to be multiplied by both coverages. The adsorbate's atoms vibrate harmonically on a rigid slab, with imaginary modes and those under 50 cm⁻¹ raised to that, which understates the entropy of what is loosely bound. They leave out the layer's own vibrations and the entropy of its arrangements.", "°C": [200, 300, 400], "forward": {"rev-vdW-DF2_zero_point_change_to_the_top_eV": -0.09, "rev-vdW-DF2_prefactor_over_the_top_at_300_°C_per_s": "8.4e+12", "log10_rate_constant_per_s": {"rev-vdW-DF2": [13.0, 13.1, 13.1], "r²SCAN+rVV10": [13.0, 13.1, 13.1], "optB88-vdW": [12.9, 12.9, 13.0], "RPBE": [13.0, 13.1, 13.1], "range": [0.1, 0.2, 0.1], "range_without_RPBE": [0.1, 0.2, 0.1]}}, "backward": {"rev-vdW-DF2_zero_point_change_to_the_top_eV": -0.08, "rev-vdW-DF2_prefactor_over_the_top_at_300_°C_per_s": "4.2e+13", "log10_rate_constant_per_s": {"rev-vdW-DF2": [3.1, 5.1, 6.5], "r²SCAN+rVV10": [2.0, 4.2, 5.7], "optB88-vdW": [3.2, 5.2, 6.5], "RPBE": [3.7, 5.6, 6.9], "range": [1.7, 1.4, 1.2], "range_without_RPBE": [1.2, 1.0, 0.8]}}, "from_the_gas": {"about": "Of an ideal gas that is trapped at every collision, and then either leaves or takes this step, on 15 sites a nm². It assumes a free way to where the path begins, which may be a ready hole in the layer, so the real chance may be orders of magnitude lower.", "collisions_per_site_and_s_at_10_Pa": [57000.0, 52000.0, 48000.0], "log10_chance_per_collision_if_the_way_in_is_free": {"rev-vdW-DF2": [0.0, 0.0, -0.1], "r²SCAN+rVV10": [0.0, 0.0, 0.0], "optB88-vdW": [-0.1, -0.2, -0.3], "RPBE": [-1.0, -1.0, -1.0], "range": [1.0, 1.0, 1.0], "range_without_RPBE": [0.1, 0.2, 0.3]}}}, "in_rev-vdW-DF2": {"apart": {"H2*": "H to 1 Mo (×2)", "H*": "H to 3 Mo"}, "along_the_path": {"before": {"eV_against_the_top_on_the_structures_mesh": -0.06, "parting_H1–H2_Å": 0.87, "bonded": "H to 1 Mo (×2)"}, "top": {"eV_against_the_top_on_the_structures_mesh": 0.0, "parting_H1–H2_Å": 1.04, "bonded": "H to 1 Mo (×2)"}, "after": {"eV_against_the_top_on_the_structures_mesh": -1.2, "parting_H1–H2_Å": 2.72, "bonded": "H to 3 Mo (×2)"}}, "at_the_top": {"bonds_to_the_slab_Å": {"H1–Mo(s)": [1.82], "H2–Mo(s)": [1.82]}, "bader_charge_e": -0.3, "bader_charges_e": {"H1": -0.15, "H2": -0.16}, "work_function_eV": {"the_layer_alone": 4.79, "with_it": 4.79}, "wavenumbers_cm-1": "694i 169 409 452 1638 1690", "to_the_nearest_spectators_Å": ["H1–H(l) 2.63", "H2–H(l) 2.97", "H1–H(l) 3.50"], "structure_Å": "H1 0.00 0.00 1.63; H2 0.96 -0.40 1.67; Mo(s) 0.74 0.25 -0.01; H(l) -1.62 1.99 1.07; H(l) 0.22 -3.21 1.04; H(l) -3.40 -0.62 1.07"}}, "doubts": ["Some of these results are doubtful; see the notes after them."], "notes_on_the_results": {"doubts": ["On PET-MAD 11 of 56 starts of H2* broke up, so it may split where it reaches the slab, as most of those starts put it in a ready hole in the layer. Its state is only the lowest that stayed whole.", "On PET-MAD 17 of 40 starts of H2* on the clean face broke up, so it may split as it lands. Its state is only the lowest that stayed whole."]}, "run_times": ["a search for a fragment's layers with the learned potential PET-MAD (90 atoms): 822 s on 16 vCPUs (AMD EPYC).", "anneals by molecular dynamics, and relaxations with a learned potential, and not DFT (73 atoms): 88 s on one shared H100.", "relaxations with a learned potential, and not DFT (73 atoms): 1 s on one shared H100.", "rev-vdW-DF2 relaxation of a slab in our DFT code, 4 runs (73 atoms): 34 to 38 s each on 16 vCPUs (AMD EPYC).", "rev-vdW-DF2 single point on a slab in our DFT code, with a search for lower electronic states, 3 runs (73 to 75 atoms): 17 to 357 s each on 16 vCPUs (AMD EPYC).", "a search for a fragment's poses with the learned potential PET-MAD (66 atoms): 113 s on 16 vCPUs (AMD EPYC).", "a search for a step's saddles with the learned potential PET-MAD, 2 runs (66 to 75 atoms): 154 to 646 s each on 16 vCPUs (AMD EPYC).", "a search for a fragment's poses among spectators with the learned potential PET-MAD (75 atoms): 161 s on 16 vCPUs (AMD EPYC).", "rev-vdW-DF2 search for a saddle and its ends in our DFT code, with the learned potential PET-MAD choosing the steps (75 atoms): 448 s on 16 vCPUs (AMD EPYC).", "r²SCAN+rVV10 single point on a slab in our DFT code, with a search for lower electronic states, 2 runs (73 to 75 atoms): 121 to 129 s each on 16 vCPUs (AMD EPYC).", "optB88-vdW single point on a slab in our DFT code, with a search for lower electronic states, 2 runs (73 to 75 atoms): 37 to 39 s each on 16 vCPUs (AMD EPYC).", "RPBE single point on a slab in our DFT code, with a search for lower electronic states, 2 runs (73 to 75 atoms): 28 to 32 s each on 16 vCPUs (AMD EPYC).", "rev-vdW-DF2 force constants of an adsorbate by finite differences in our DFT code (75 atoms): 135 s on 16 vCPUs (AMD EPYC)."]}